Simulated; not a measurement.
{"formula": "C12H8AgF3N2O4S", "space_group": "P-1", "property": "refractive index and optical absorption", "method": {"name": "r²SCAN+rVV10 by independent particles, moved to HSE06's gap, without excitons, local fields, phonons or spin–orbit coupling", "program": "dft", "known_error": "In our tests on three crystals of molecules or rare-gas atoms the refractive index was 6 to 9% too high, partly because their relaxed cells are denser than the measured ones."}, "notes": ["Local fields, which are strong in a molecule or a molecular ion, would lower the index most along its bonds, and can halve the birefringence, though they hardly changed a carbonate's.", "The onsets rest on HSE06's gap, which is too narrow in such crystals, and leave out excitons, which lower a real edge and so take back much of that error, or reverse it. In our two tests, that gap lay 0.3 and 0.4 eV above the measured edge of absorption.", "Coordinates of k are in the reciprocal axes of the conventional cell.", "The remaining notes are on the crystal's structure and ground state.", "r²SCAN+rVV10 puts Cu's and Ag's filled d levels too high, so such a compound's gap is typically 0.6 to 1.1 eV too narrow, and can close."], "structure": {"cell": {"a": 8.78, "b": 8.995, "c": 9.994, "alpha": 91.5, "beta": 73.75, "gamma": 64.61}, "sites": [["Ag", "2i", 0.0923, 0.0513, 0.2114], ["C", "2i", 0.0043, 0.5654, 0.7816], ["C", "2i", 0.0141, 0.2702, 0.483], ["C", "2i", 0.0067, 0.5735, 0.1686], ["C", "2i", 0.0191, 0.1702, 0.5866], ["C", "2i", 0.1413, 0.6535, 0.5528], ["C", "2i", 0.1563, 0.5519, 0.0594], ["C", "2i", 0.1614, 0.536, 0.6572], ["C", "2i", 0.2625, 0.2574, 0.0511], ["C", "2i", 0.2693, 0.7821, 0.3801], ["C", "2i", 0.2863, 0.679, 0.4808], ["C", "2i", 0.287, 0.3905, 0.0001], ["C", "2i", 0.4729, 0.8638, 0.7175], ["O", "2i", 0.1357, 0.0457, 0.858], ["O", "2i", 0.2488, 0.7436, 0.8039], ["O", "2i", 0.3023, 0.4113, 0.6355], ["O", "2i", 0.3276, 0.8621, 0.9826], ["N", "2i", 0.1213, 0.2777, 0.1595], ["N", "2i", 0.1189, 0.8576, 0.3467], ["H", "2i", 0.1013, 0.3037, 0.7845], ["H", "2i", 0.1298, 0.2881, 0.432], ["H", "2i", 0.1375, 0.1081, 0.6168], ["H", "2i", 0.1691, 0.6584, 0.0206], ["H", "2i", 0.3595, 0.1297, 0.0051], ["H", "2i", 0.379, 0.8069, 0.3251], ["H", "2i", 0.4066, 0.3666, 0.9149], ["H", "2i", 0.4095, 0.6237, 0.5048], ["S", "2i", 0.2735, 0.8806, 0.8566], ["F", "2i", 0.3938, 0.2912, 0.3084], ["F", "2i", 0.4383, 0.8991, 0.5968], ["F", "2i", 0.4705, 0.0298, 0.2438]], "relaxed_in": "r²SCAN+rVV10", "starting_structure": "a measured one from the Crystallography Open Database"}, "values": {"refractive_index_at_long_wavelengths": 1.72, "electronic_permittivity": 2.98, "refractive_index_at_589_nm": 1.77, "refractive_index_at_589_nm_by_polarisation": {"at 40° from c": 1.61, "at 52° from a": 1.8, "at 48° from b": 1.87}, "birefringence_at_long_wavelengths": 0.228, "birefringence_at_589_nm": 0.259, "abbe_number": 23, "onset_of_direct_absorption_at_1_per_μm_eV": 3.28, "onset_above_band_gap_eV": 0.04, "onset_of_direct_absorption_at_10_per_μm_eV": 4.45, "direct_absorption_at_589_nm_per_μm": 0, "efficiency_of_an_ideal_solar_cell_0.5_μm_thick_by_direct_absorption_percent": 1.3}, "ground_state": {"method": "r²SCAN+rVV10", "program": "dft", "energy_above_hull_meV_per_atom": 317, "magnetic_order": "none"}, "notes_on_the_results": {"notes": ["Every transition is moved up by 1.19 eV, which makes the least direct gap 3.26 eV, as in HSE06. That is also its band gap, to within 0.02 eV.", "The transition across r²SCAN+rVV10's least direct gap, at a point near k = (0.21, 0.53, 0.26), is forbidden or nearly so: its Kane energy 2|p|²/m is under 0.01 eV. The first transition at that point whose mean Kane energy is 1 eV or more lies 2.94 eV higher.", "Some polarisation reaches 1 per μm at 3.26 eV, and each has done so by 4.19 eV. But they don't all reach it at once until 4.38 eV.", "Up to 10 eV, the mean ε₂, smoothed by 0.1 eV, has 5 peaks, of which the lowest in energy and the most prominent are 1.6 at 4.7 eV, 1.5 at 5.2 eV, 3.1 at 6.4 eV and 1.7 at 7.4 eV.", "The remaining notes are on the crystal's structure and ground state.", "Its volume ends 8% smaller than in the measured structure from which it began. The calculation leaves out thermal and zero-point expansion."]}, "run_times": {"this_property": ["HSE06 single point with band energies (62 atoms, 18 k-points, bands at 7 k-points): 52 s on 32 vCPUs (Intel Xeon).", "r²SCAN+rVV10 single point with independent-particle optics (62 atoms, 36 k-points, 294 bands, k·p interpolation between the k-points): 2.0 min on 16 vCPUs (Intel Xeon).", "r²SCAN+rVV10 single point with independent-particle optics (62 atoms, 36 k-points, 1 k-point for the optics, 82 empty bands): 62 s on 16 vCPUs (Intel Xeon).", "Together these used 77 vCPU-minutes."]}}